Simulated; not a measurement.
{"formula": "NbSiSb", "space_group": "P4/nmm", "property": "Seebeck coefficient against doping and temperature", "of": {"carriers": "electrons"}, "method": {"name": "Boltzmann equation at a constant relaxation time, on HSE06's bands with spin–orbit coupling, as our own script fitted them to its levels and r²SCAN's", "program": "The DFT code and BoltzTraP2 26.3.1", "known_error": "In our tests on five undoped semimetals at 300 K, it had the wrong sign in two, and missed the measured coefficients by 8 to 79 μV/K, while it gave another, Fe₂VAl, a false gap of about 1 eV. In later tests with the DFT code on ScAs and WSi₂, whose bands overlap by over 1 eV, it had the right signs, and missed their small coefficients by up to 7 μV/K. Our only test on a doped crystal whose bands overlap by over 0.1 eV in r²SCAN was Cu₃SbSe₄, which is really a semiconductor, and there it missed measured coefficients by up to 370 μV/K. Our checks add no k-points between the lines that a note describes, so a value can occasionally be off by several times what they show, above all where many bands cross near an edge, as in a supercell."}, "notes": ["Each mass is that of one parabolic band with as many electrons and the same conductivity or Seebeck coefficient. Those are of the electrons alone, and count the undoped crystal's own among them.", "The values without an axis are for grains of all orientations side by side.", "While one sign of carrier conducts, the coefficient depends on how the relaxation time changes with energy, and not on its length. The second set of values has scattering in proportion to the density of states, which in doped crystals missed measurements by more, nearly always falling short, and sometimes had the wrong sign. Among undoped semimetals it had the measured sign in CoSi, NbP, NbAs, TaAs and ScAs, but on r²SCAN's bands not in Fe₂VAl.", "Doping only moves the Fermi level in the static crystal's bands, which is crude at 10²¹ per cm³. Phonon drag and polarons are left out, and whether the crystal can be so doped or so heated isn't calculated."], "caution": "Some of these results are doubtful; see the notes after them.", "values": {"net_doping_per_cm3": [1e+18, 1e+19, 1e+20, 1e+21], "seebeck_coefficient_microvolt_per_K": {"300 K": [-9, -9, -9, -6], "600 K": [-12, -12, -13, -11], "900 K": [-13, -13, -13, -14]}, "seebeck_coefficient_with_scattering_by_density_of_states_microvolt_per_K": {"300 K": [-12, -12, -11, -1], "600 K": [-17, -17, -16, 1], "900 K": [-17, -17, -16, 2]}, "seebeck_coefficient_by_axis_microvolt_per_K": {"a": {"300 K": [-10, -10, -10, -6], "600 K": [-13, -13, -14, -12], "900 K": [-13, -13, -14, -16]}, "c": {"300 K": [-6, -6, -6, -6], "600 K": [-9, -10, -10, -8], "900 K": [-12, -12, -12, -11]}}, "conductivity_over_relaxation_time_1e18_per_ohm_m_s": {"300 K": [100, 100, 110, 120], "600 K": [110, 110, 110, 120], "900 K": [110, 110, 110, 120]}, "conductivity_over_relaxation_time_by_axis_1e18_per_ohm_m_s": {"a": {"300 K": [110, 110, 110, 130], "600 K": [110, 110, 110, 130], "900 K": [120, 120, 120, 130]}, "c": {"300 K": [92, 92, 93, 110], "600 K": [93, 93, 94, 100], "900 K": [94, 94, 95, 100]}}, "undoped_seebeck_coefficient_microvolt_per_K": {"300 K": -9, "600 K": -12, "900 K": -13}, "undoped_seebeck_coefficient_with_scattering_by_density_of_states_microvolt_per_K": {"300 K": -12, "600 K": -17, "900 K": -17}, "undoped_seebeck_coefficient_by_axis_microvolt_per_K": {"a": {"300 K": -10, "600 K": -13, "900 K": -13}, "c": {"300 K": -6, "600 K": -9, "900 K": -12}}, "undoped_conductivity_over_relaxation_time_1e18_per_ohm_m_s": {"300 K": 100, "600 K": 110, "900 K": 110}, "undoped_conductivity_over_relaxation_time_by_axis_1e18_per_ohm_m_s": {"a": {"300 K": 110, "600 K": 110, "900 K": 120}, "c": {"300 K": 92, "600 K": 93, "900 K": 94}}, "undoped_carriers_of_each_sign_per_cm3": {"300 K": 6.8e+20, "600 K": 7.2e+20, "900 K": 7.9e+20}, "fermi_level_above_the_conduction_band_bottom_eV": {"300 K": [0.53, 0.53, 0.55, 0.68], "600 K": [0.54, 0.54, 0.55, 0.68], "900 K": [0.54, 0.54, 0.55, 0.68]}, "conductivity_mass_in_electron_masses": {"300 K": [0.28, 0.29, 0.29, 0.38], "600 K": [0.3, 0.3, 0.31, 0.39], "900 K": [0.33, 0.33, 0.33, 0.42]}, "seebeck_mass_in_electron_masses": {"300 K": [0.7, 0.7, 0.69, 0.57], "600 K": [0.65, 0.65, 0.65, 0.57], "900 K": [0.62, 0.62, 0.62, 0.58]}, "highest_power_factor_over_relaxation_time_1e10_W_per_m_K2_s": {"300 K": null, "600 K": 1.9, "900 K": 2.6}, "doping_at_that_power_factor_per_cm3": {"300 K": null, "600 K": 4e+20, "900 K": 7e+20}, "seebeck_coefficient_at_that_power_factor_microvolt_per_K": {"300 K": null, "600 K": -13, "900 K": -15}, "overlap_of_these_bands_eV": 1.05}, "structure": {"origin_choice": 2, "cell": {"a": 3.655, "c": 8.213}, "sites": [["Nb", "2c", 0.25, 0.25, 0.2391], ["Si", "2a", 0.75, 0.25, 0], ["Sb", "2c", 0.25, 0.25, 0.6165]], "relaxed_in": "r²SCAN", "starting_structure": "a calculated one from the Materials Cloud three-dimensional crystals database, as copied in the data set Massive Atomic Diversity"}, "ground_state": {"method": "r²SCAN", "program": "dft", "energy_above_hull_meV_per_atom": 0, "magnetic_order": "none"}, "notes_on_the_results": {"notes": ["The bands are r²SCAN's, corrected by a fit to HSE06's own levels at 91 k-points. Near the edges the fit misses a point that is left out of it by about 20 meV, on average.", "The bands have an overlap of 1.05 eV. A narrow gap or an overlap can change much with the method, and these results with it.", "Within 0.3 eV of their bottom, the conduction bands have minima at a point near k = (0.18, 0.18, 0) (4 valleys). Here k is in the reciprocal axes of the conventional cell. Valleys with a barrier of under 15 meV between them count as one. Where two bands cross, the interpolation can make the crossing look like a valley.", "The sums count the calculated bands' states within 1.2 eV of the band edges, with BoltzTraP2's limit on the Fermi function's argument (fd._FD_XMAX) set to 60. For the second set, our script finds the mean squared velocity at each energy in bins of 0.005 meV, on up to eight randomly shifted k-meshes.", "BoltzTraP2 interpolated the bands from 1,738 k-points that symmetry leaves distinct, and misses further points in and around the overlap by about 3 meV. The crystal's lattice planes lie up to 8.2 Å apart, so each k-point near a band edge was put on a line of 12 across the zone, at right angles to those planes. As a check, the sums were repeated with lines of half as many, and with a Fourier series that is smoother from one line to the next, and on a coarser mesh of the interpolated bands, each time with other random shifts. That changes the given tables of Seebeck coefficients and conductivities by 1% or less, with a coefficient's size taken as at least 86 μV/K and at most 500. Any that it changes by over 5%, or doesn't give, is null, as is an axis's coefficient wherever its conductivity is. So is any mass or power factor that rests on one, or itself changes by over 10%, or whose best doping isn't settled.", "If the real crystal has a gap, even HSE06 may leave it too narrow or closed, since the structure was relaxed without one, which can move the bonds that set it.", "The undoped crystal's own electrons and holes change the coefficient by 10 μV/K or more up to 10²¹ per cm³ at 300 K, up to 10²¹ at 600 K and up to 10²¹ at 900 K, and the second set's often at heavier doping and lower temperature too. Those values hang on the overlap, and on giving electrons and holes the same relaxation time.", "The undoped values hang on the overlap, and the coefficient above all on the assumption that electrons and holes have the same relaxation time.", "The highest power factor is sought among the dopings of 10¹⁷ to 10²¹ per cm³ that give the coefficient the carriers' own sign, and leave the Fermi level within 0.5 eV of the overlap. At 600 and 900 K its coefficient is under 100 μV/K in size, so the carriers' own conduction of heat would leave a poor thermoelectric."]}, "run_times": {"this_property": ["r²SCAN+SOC single point with band energies, 15 runs (6 atoms, 486 k-points): from 9 s (bands at 61 k-points) to 50 s (bands at 176 k-points) on 16 vCPUs, summing to 6.2 min.", "Gaussian-process model of a hybrid's correction to the bands, 5 runs: 2 s each on 4 vCPUs (AMD EPYC), summing to 10 s.", "HSE06+SOC single point with band energies, 4 runs (6 atoms, 64 k-points, light settings): from 4.7 min to 5.0 min (both of those: bands at 18 k-points) on 16 vCPUs (AMD EPYC), summing to 19 min.", "BoltzTraP2, band interpolation and Boltzmann transport, 4 runs (6 atoms, 10 bands): from 41 s to 1.7 min (both of those: 1,738 irreducible k-points) on 4 vCPUs (AMD EPYC), summing to 5.1 min.", "BoltzTraP2, band interpolation and search for valleys (6 atoms, 10 bands, 693 irreducible k-points): 25 s on 4 vCPUs (AMD EPYC).", "Together these used 7.2 vCPU-hours."]}}